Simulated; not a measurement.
{"formula": "TaRuSb", "space_group": "F-43m", "property": "point defect", "of": {"defect": "Te on Sb's site"}, "method": {"name": "DD-RSH-CAM supercell at one k-point, with the atoms held where r²SCAN left them after a search in PBEsol, and corrected for its size", "program": "VASP 6.6.1, with our DFT code for the band gap and the permittivities, and pydefect 0.10.1 for the correction", "known_error": "Seventeen donors' levels were 0.19 eV from measured ones on average, but the six deeper than 0.1 eV were 0.4 off and the worst 1.7."}, "notes": ["Charges from +1 to −1 were calculated, in a supercell of 48 atoms whose images lie 10.7 Å apart. There, at one mean-value k-point, away from Γ, VASP relaxed eight defect structures with PBEsol, and then, with r²SCAN, the best at each charge that the defect held. A relaxation stops, often at its first step in the second functional, once it is predicted to gain under 4 meV more in the first or 8 meV in the second, and that gain is counted. One that runs out of steps may have up to 50 meV left. The size correction (after Kumagai and Oba) uses a static permittivity of 30.", "Only the nearest neighbours are listed, so longer bonds may be left out.", "A shallow level's depth isn't the hybrid's own, since the model takes its mass and permittivity from the study in r²SCAN."], "caution": "Some of these results are doubtful; see the notes after them.", "structure": {"cell": {"a": 6.153}, "sites": [["Ta", "4a", 0, 0, 0], ["Ru", "4c", 0.25, 0.25, 0.25], ["Sb", "4b", 0.5, 0.5, 0.5]], "relaxed_in": "r²SCAN", "starting_structure": "a calculated one from the Materials Project"}, "values": {"host_band_gap_eV": 1.11, "stable_charges": [1, 0], "further_charges_may_be_stable": true, "transition_levels": [{"charges": "+1/0", "above_valence_band_eV": 1.11, "below_conduction_band_eV": 0.0, "kind": "shallow donor"}]}, "ground_state": {"method": "r²SCAN", "program": "our DFT code", "energy_above_hull_meV_per_atom": 0, "magnetic_order": "none"}, "notes_on_the_results": {"notes": ["VASP then ran DD-RSH-CAM on two of the defect's structures and on the perfect cell, with the atoms held. Those are the states that were stable in r²SCAN or might become so, and the hybrid hasn't tested any other charge. The valence-band top is the perfect cell's highest level, moved by r²SCAN's step from its k-point to the true top, and the gap of 1.1 eV is DD-RSH-CAM's by our DFT code. These values leave out spin–orbit coupling, which narrows the ground state's gap by 0.03 eV. DD-RSH-CAM's share of exact exchange falls from 100% at short range to 6% at long range, which is the inverse of the crystal's electronic permittivity, and is half way between at 0.3 Å. Where a band edge is made of d levels whose shell isn't full, DD-RSH-CAM's gap can be far too wide: by 1 to 3 eV in the monoxides from MnO to NiO (Liu et al., 2020, J. Phys.: Condens. Matter 32, 015502). In our tests it is 0.7 eV too wide in TiO₂, whose shell is empty, and in LiCoO₂, whose cobalt has no moment, it is 6.5 eV where HSE06 gives 4.2.", "As the Fermi level rises through the gap, the defect's charge goes from +1 to 0. (+1/0) is shallow: no deeper state of its electron was found, and a hydrogen-like model with a calculated band mass of 0.33 free-electron masses binds it by under 0.01 eV. No negative state was found to be stable in the gap.", "Counting from the valence-band top, the study from r²SCAN's energies, in HSE06's gap of 1.3 eV, has (+1/0) shallow, under 0.01 eV from the conduction-band bottom by a hydrogen-like model.", "At a charge of +1, it has 4 Ru at 2.64 Å and 6 Ta at 3.10 Å, where Sb had 4 Ru at 2.66 Å and 6 Ta at 3.08 Å.", "In DD-RSH-CAM some of the charge is in a band at a charge of 0, so that state is left out.", "This method can miss carriers that trap themselves on low-spin Co in its oxides, so it may miss one on Ru here, and a shallow level may in truth be deep. At a charge of −1 the extra electrons spread widely from each of the search's usual starting structures that settled in PBEsol, whose conduction band lies too low. So four distorted starting structures were relaxed again at a k-point where that band lies 0.77 eV higher. None gave a settled structure with those electrons localised in the gap. A DX centre isn't ruled out.", "These further numbers aren't settled. A state at a charge of 0 isn't counted, since some of the charge is in a band. If it is counted, then by DD-RSH-CAM's own states, at +1 and 0, (+1/0) lies 0.20 eV inside the conduction band. The energy of so spread an electron depends on the cell. At its one k-point, the perfect crystal's lowest empty level lies 0.41 eV above the conduction-band bottom, and the electron gains up to 0.11 eV by exchange with itself.", "The remaining notes are on the crystal's structure and ground state.", "Without spin–orbit coupling, a narrow gap in r²SCAN of a compound of Sb, Te, Hg or Tl can be too wide as well as too narrow."]}, "run_times": {"this_property": ["Our DFT code, r²SCAN DFPT permittivity and Born charges with their ground state (3 atoms, 6×6×6 k-mesh, further k-points of its own for the field's response): 7 s on 4 vCPUs (AMD EPYC).", "Our DFT code, RPA@r²SCAN dielectric matrix at one q-point with its ground state (3 atoms, 2×2×2 k-mesh, 523 empty bands, 150 eV screening cutoff): 4 s on 4 vCPUs (AMD EPYC).", "Our DFT code, DD-RSH-CAM single point (3 atoms, 6×6×6 k-mesh): 15 s on 16 vCPUs (AMD EPYC).", "Our DFT code, DD-RSH-CAM's screened stand-in single point with band energies (3 atoms, 6×6×6 k-mesh, bands at 3 k-points): 28 s on 16 vCPUs (AMD EPYC).", "Our DFT code, r²SCAN single point (3 atoms, 6×6×6 k-mesh): 5 s on 4 vCPUs (AMD EPYC).", "Our DFT code, HSE06 single point with band energies (3 atoms, 6×6×6 k-mesh, bands at 3 k-points): 19 s on 16 vCPUs (AMD EPYC).", "Our DFT code, r²SCAN single point with band energies (3 atoms, 7×7×7 k-mesh, bands at 4 k-points): 5 s on 4 vCPUs (AMD EPYC).", "Our DFT code, r²SCAN DFPT Γ-point phonons, permittivity and Born charges with their ground state (3 atoms, 6×6×6 k-mesh, further k-points of its own for the field's response): 13 s on 4 vCPUs (AMD EPYC).", "pydefect, finite-size charge corrections, 8 runs: 2 to 3 s each on 4 vCPUs (Intel Xeon), summing to 18 s.", "Its runs, timed or not, include those on the perfect crystal, and the semilocal search for the defect's structures."]}}